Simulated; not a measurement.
{"formula": "TlRu(SO4)2", "space_group": "R-3", "property": "Mössbauer parameters", "of": {"nucleus": "99Ru"}, "method": {"name": "r²SCAN", "program": "dft", "known_error": "In our tests its isomer shifts missed 11 measured ones by 0.06 mm/s on average, of a range of 1.9."}, "notes": ["The parameters are for atoms at rest. Velocities are for the γ ray of 89.4 keV. The coupling is eQVzz, for the excited level's tabulated quadrupole moment Q of +231 mb (Stone, IAEA, INDC(NDS)-0833, 2021).", "The hyperfine field rests on the calculated magnetic order, leaves out its orbital and dipolar parts, which can be as large, and isn't given as a value. In our tests on two oxides, with parallel spins, it was 0.9 and 2.9 times the measured one.", "The isomer shift is against Ru metal, from the density at the nucleus by a straight line that is fitted to the measured shifts of 11 sites. Four of those are complex ions, which we calculated in salts of our own choice. We haven't compared this nucleus's calculated couplings with measured ones.", "Spin–orbit coupling is left out, which can move the gradients at and beside Tl. In our tests it moved some heavy elements' by next to nothing, and Bi's in Bi₂Se₃ by over half.", "The gradients are those of the magnetic state, whose order, uneven filling of the orbitals or slight distortion can give a site a gradient or an asymmetry that the structure's symmetry forbids.", "The gradient at Ru depends on how its open d shell is filled, which spin–orbit coupling, left out here, can change. In our tests on four salts of Fe with nearly degenerate d orbitals, the splittings were mostly 1.6 to 3 times too large.", "The remaining notes are on the crystal's structure and ground state.", "The magnetic orders were compared without spin–orbit coupling, which is strong on Ru, and can change which is lowest.", "r²SCAN can choose the wrong magnetic order, or give one to a crystal that really has none."], "caution": "The crystal's structure or ground state is in some doubt; see the notes after the results.", "values": {"sites": {"Ru": {"isomer_shift_mm_per_s": -0.73, "quadrupole_coupling_mm_per_s": 1.39, "Vzz_1e21_V_per_m2": 17.9, "asymmetry": 0.0, "Vzz_axis": "along c", "contact_hyperfine_field_T": null}}}, "structure": {"cell": {"a": 4.783, "c": 25.207}, "sites": [["Tl", "3a", 0, 0, 0], ["Ru", "3b", 0, 0, 0.5], ["S", "6c", 0, 0, 0.2345], ["O", "6c", 0, 0, 0.2922], ["O", "18f", 0.0162, 0.3027, 0.215]], "relaxed_in": "r²SCAN", "starting_structure": "a calculated one, made by putting other elements into a structure from the Materials Project or the Crystallography Open Database and relaxing it with the learned potential PET-OMat"}, "ground_state": {"method": "r²SCAN", "program": "dft", "energy_above_hull_meV_per_atom": 0, "magnetic_order": "antiferromagnetic", "kind_of_order_is_decided_in_this_method": false}, "notes_on_the_results": {"notes": ["At Ru the calculation gives a contact hyperfine field of size 23.3 T.", "By Löwdin's projections, Ru's d orbitals hold 6.37 electrons, and dxy + dx²−y² − (dxz + dyz)/2 − dz² is +0.60, with z along the axis of Vzz. These counts move charge from anions to cations, so they compare only between sites with like neighbours, and to about 0.03 electron. A positive imbalance makes Vzz more positive, but uneven p orbitals, which aren't counted, often outweigh it.", "The remaining notes are on the crystal's structure and ground state.", "The magnetic order is undecided, since the lowest states are too close to rank with confidence.", "The gap depends on the order: in r²SCAN and on the same k-points, another state, with a net moment of 1.0 μB per formula unit, has a gap that is 0.11 eV narrower.", "Without a U, the gap in r²SCAN of a compound with moments on an open d shell can be several times too narrow."]}, "run_times": {"this_property": ["r²SCAN single point with electric field gradients (24 atoms, 128 k-points, spin-polarised): 23 s on 16 vCPUs (AMD EPYC).", "r²SCAN single point (24 atoms, 128 k-points, spin-polarised): 63 s on 16 vCPUs (Intel Xeon).", "Together these used 23 vCPU-minutes."]}}